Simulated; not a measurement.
{"formula": "C6H7NO2", "space_group": "P-1", "property": "band gap", "method": {"name": "HSE06, without phonons or spin–orbit coupling, but for the values that name the coupling", "program": "dft", "known_error": "In our tests on crystals of molecules or rare-gas atoms, HSE06's gap was 2 to 4.6 eV narrower than our G₀W₀'s and 3.8 narrower than one measured band gap, though 0.3 above one edge of absorption."}, "notes": ["HSE06's band edges were sought on its k-mesh, at points where the ground state's bands lie at or near their edges, and where its own levels pointed to a narrower gap. So a place that symmetry doesn't fix is usually taken from those bands, and is only rough.", "Coordinates of k are in the reciprocal axes of the conventional cell."], "values": {"band_gap_eV": 5.04, "gap_type": "indirect", "valence_top_at": "near k = (0.43, 0.41, 0.66)", "conduction_bottom_at": "Γ", "least_direct_gap_eV": 5.25, "least_direct_gap_at": "near k = (0, 0, 0.33)", "band_gap_with_spin_orbit_eV": 5.04}, "structure": {"cell": {"a": 6.229, "b": 6.771, "c": 7.525, "alpha": 84.8, "beta": 69.85, "gamma": 66.7}, "sites": [["C", "2i", 0.0315, 0.2066, 0.1704], ["C", "2i", 0.0675, 0.2247, 0.9781], ["C", "2i", 0.1775, 0.1991, 0.4464], ["C", "2i", 0.2032, 0.226, 0.2391], ["C", "2i", 0.4041, 0.2631, 0.1103], ["C", "2i", 0.428, 0.2753, 0.9202], ["H", "2i", 0.0627, 0.7869, 0.082], ["H", "2i", 0.1285, 0.8208, 0.7335], ["H", "2i", 0.1603, 0.5871, 0.4583], ["H", "2i", 0.2675, 0.0268, 0.4672], ["H", "2i", 0.2879, 0.2892, 0.6295], ["H", "2i", 0.4142, 0.7017, 0.1846], ["H", "2i", 0.4597, 0.719, 0.8413], ["O", "2i", 0.0706, 0.7388, 0.4352], ["O", "2i", 0.2978, 0.3148, 0.4924], ["N", "2i", 0.2627, 0.2565, 0.8544]], "relaxed_in": "r²SCAN+rVV10", "starting_structure": "a measured one from the Crystallography Open Database"}, "ground_state": {"method": "r²SCAN+rVV10", "program": "dft", "energy_above_hull_meV_per_atom": 205, "band_gap_eV": 3.96, "magnetic_order": "none"}, "notes_on_the_results": {"notes": ["Spin–orbit coupling doesn't change the gap in r²SCAN on this structure, and so is taken not to change HSE06's.", "The remaining notes are on the crystal's structure and ground state.", "Its volume ends 5% smaller than in the measured structure from which it began. The calculation leaves out thermal and zero-point expansion.", "Another structure of this formula, a measured one (COD 2238639) in space group P2_1/c, made of separate C₆H₇O₂N molecules whose atoms are bonded differently, lies 73 meV per atom below the crystal."]}, "run_times": {"this_property": ["HSE06 single point with band energies, 2 runs (32 atoms, 3×3×3 k-mesh): 47 s (bands at 1 k-point) and 67 s (bands at 2 k-points) on 16 vCPUs (Intel Xeon).", "r²SCAN single point, 2 runs (32 atoms): 5 s (48 k-points) and 11 s (168 k-points) on 16 vCPUs (Intel Xeon).", "r²SCAN single point with band energies, 3 runs (32 atoms, 48 k-points): from 8 s (bands at 44 k-points) to 14 s (bands at 154 k-points) on 16 vCPUs, summing to 31 s.", "r²SCAN+SOC single point with band energies (32 atoms, 48 k-points, with a search for the band edges): 6.8 min on 16 vCPUs (AMD EPYC).", "Together these used 2.5 vCPU-hours.", "Of these, the runs added for a study of the band edges with spin–orbit coupling used 2.0 vCPU-hours."]}}